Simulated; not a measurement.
{"step": "TiCpCl3* + AlH3* → TiCpCl2* + AlH3Cl*", "abbreviations": {"Cp": "cyclopentadienyl, C5H5"}, "face": "γ-TiAl(110)", "about": "Part of a network of reactions for the thermal atomic layer deposition of TiAl on itself. The slab was cut from the crystal at rev-vdW-DF2's lattice (a = 2.808, c = 4.064 Å), and is 8.4 Å thick, with its lowest 57% of atoms held and Al outermost. Its indices are those of the usual four-atom cell, whose a is √2 times that one. In rev-vdW-DF2 it had the lowest surface energy, by only 1 to 3%, of 8 endings of 5 low-index faces that aren't polar, each in its smallest cell, at chemical potentials midway between those of the film's equilibria with its two neighbouring solids. In rev-vdW-DF2's tests of this slab with Cl, CO and an adatom, a finer k-mesh than the energies' moved an energy of adsorption by up to 0.02 eV (1.3%), a wider cell (where the site was the same) by 0.02 eV (1.4%), and more held layers by 0.09 eV (6.0%), where the percentages are of those energies' mean size. The film is taken to be this form of the crystal, though it may grow in another, or be amorphous. The clean slab has no moment in rev-vdW-DF2, but r²SCAN+rVV10 has a magnetic state that is 5 meV an atom lower, which isn't used.", "method": "Plane-wave PAW DFT in our DFT code. rev-vdW-DF2 made the structures and vibrations, from starts that learned potentials proposed, and r²SCAN+rVV10, optB88-vdW and RPBE are single points on those structures. optB88-vdW is close kin to rev-vdW-DF2, so their agreement shows little, and RPBE has no dispersion, so it binds large fragments too weakly. A star marks what is adsorbed. Each fragment is alone in its cell on a clean face, where a film that grows is crowded and rough. Energies are electronic, with no zero-point energy unless they say so. The slab is Al64Ti48, with its lowest 64 atoms held, in a cell of 1.83 nm² by 27.5 Å, with a dipole correction. Its k-mesh is 2×2 shifted for structures and 2×2 shifted for energies, which are extrapolated from a Gaussian smearing of 0.2 eV. Each energy had a search for lower electronic states. rev-vdW-DF2's also tested for a magnet, and the other methods have spin only where it found one. Wavenumbers are with the slab held still, so by the reduced mass the stretch of a bond to one of its atoms is too low, by up to about half where that atom is much the lighter. Reactants and products are each at their lowest found, and apart, from runs that aren't among those timed here. For a metal complex that any cycle doses, a whole silane, H2, O2, O3 and N2O, that is only among the forms in which it lands from the gas. Atoms count as bonded within 1.22 times the sum of their covalent radii plus 0.1 Å, and hollows of different stacking aren't told apart.", "search": "The learned potential PET-MAD began 36 scans and 80 guesses with the bonds half made, and refined the lowest. Another learned potential climbed from 32 copies of the lowest tops. DFT tried 2 of the lowest paths, and a lower one may exist. Moves between sites and conformers are taken to be faster than the step. One calculator jumped between all these structures, which is the likely cause of any warning on its trajectory's energy.", "known_errors": ["Against 15 barriers of small molecules on Ru, Rh, Ir and NiAl, derived from measurements (three are those of functionals that match molecular beams, one of them RPBE), the mean absolute error was 0.41 eV (46% of the mean size) in rev-vdW-DF2, 0.50 (55%) in r²SCAN+rVV10, 0.35 (39%) in optB88-vdW and 0.16 (18%) in RPBE. On average rev-vdW-DF2 put the 7 from the gas 0.56 eV (77%) too low, the 5 splittings on the surface 0.29 eV (31%) too low and the 3 recombinations 0.28 eV (22%) too high. In rev-vdW-DF2, 29 differences between them of over 0.2 eV (0.87 on average) were 58% off, and 86% had the right sign. So rev-vdW-DF2 missed our pass mark (0.2 eV and 25%, with differences under 50% off and 85% right in sign). RPBE met it. Trends between faces are barely tested. No measured case had a halogen, a precursor or a large ligand, or was on Mo or a silicide.", "In all 26 whole reactions that were checked against tabulated enthalpies (of metal halides, carbonyls and RuO₄), all four methods put the way from the gaseous precursor to the film too far uphill, by a mean 1.6 to 1.9 eV a molecule (47% to 57% of the mean size). Their spread doesn't show this error, and how it's shared among the steps is unknown.", "A random 162 steps were searched again on PET-MAD alone, about three times as hard and from another seed. In rev-vdW-DF2 its top was over 0.1 eV lower (about 14% of a typical barrier) in 24, and that much higher in 11. Only 10 of the lower ones were converged saddles that lead to the products, and those were at most 0.5 eV lower.", "As a test of the program alone, VASP made r²SCAN+rVV10 single points on the same structures for 1099 steps of smaller fragments without spin. Its barriers differed from our DFT code's by a mean 0.004 eV (0.6% of their mean size), and by at most 0.03."], "outcome": "On the lowest proposed path DFT couldn't converge this step's saddle, so the barrier is only an estimate, which may be too high or too low. The top is no stationary point: DFT relaxed it with its reacting coordinates held where PET-MAD's path was highest, and with springs on any other bond within the adsorbate that was about to part. Its distances from the slab were held too, as a first relaxation slid away from that point or was otherwise unsound. ", "reaction_energy_eV": {"rev-vdW-DF2": -1.45, "r²SCAN+rVV10": -1.6, "optB88-vdW": -1.36, "RPBE": -1.03, "range": "0.57 eV, 42% of their mean size (0.24 eV without RPBE)", "signs": "agree"}, "in_rev-vdW-DF2": {"apart": {"TiCpCl3*": "Cl to 1 Al (×2)", "AlH3*": "Al to 2 Al and 2 Ti; H to 1 Al; H to 1 Al and 1 Ti", "AlH3Cl*": "Al to 4 Al and 1 Ti; H to 2 Ti; H to 1 Al (×2)", "TiCpCl2*": "Ti to 4 Al and 1 Ti; Cl to 1 Al (×2)"}, "at_the_top": {"bonds_to_the_slab_Å": {"Cl12–Al(s)": [2.37], "Cl14–Al(s)": [2.46], "Al15–Al(s)": [2.57, 2.75], "Al15–Ti(s)": [2.71, 3.13], "H17–Al(s)": [1.73], "H18–Ti(s)": [1.91], "H18–Al(s)": [1.92]}, "own_bonds_Å": {"Ti1–C2": 2.32, "Ti1–C4": 2.4, "C2–C4": 1.42, "Ti1–C6": 2.4, "C4–C6": 1.41, "Ti1–C8": 2.31, "C6–C8": 1.42, "Ti1–C10": 2.27, "C2–C10": 1.42, "C8–C10": 1.43, "Ti1–Cl12": 2.39, "Ti1–Cl13": 2.28, "Ti1–Cl14": 2.38, "Al15–H16": 1.59, "Al15–H17": 1.79, "Al15–H18": 1.89}, "bader_charge_e": -1.98, "bader_charges_e": {"Ti1": 1.69, "C2": -0.15, "C4": -0.12, "C6": -0.12, "C8": -0.16, "C10": -0.16, "Cl12": -0.79, "Cl13": -0.6, "Cl14": -0.76, "Al15": 1.29}, "work_function_eV": {"clean": 4.27, "with_it": 4.27}, "d_band_centre_of_the_bonded_atoms_when_clean_eV": 1.13, "moment_of_the_cell_μB": 0.67, "largest_move_of_a_slab_atom_Å": 0.35, "wavenumbers_cm-1": "19 28 31 38 50 55 74 85 115 121 137 146 185 221 239 243 252 273 337 355 357 412 454 515 562 591 594 752 787 795 808 826 830 875 903 1005 1007 1053 1054 1115 1122 1166 1248 1350 1353 1359 1420 1430 1839 3112 3125 3136 3143 3153", "structure_Å": "Ti1 0.00 0.00 3.92; C2 -1.75 -1.06 5.00; H3 -2.59 -0.46 5.33; C4 -1.65 -1.74 3.75; H5 -2.39 -1.73 2.96; C6 -0.38 -2.36 3.69; H7 0.02 -2.90 2.84; C8 0.32 -2.07 4.89; H9 1.33 -2.39 5.14; C10 -0.54 -1.28 5.71; H11 -0.30 -0.88 6.70; Cl12 -1.37 0.97 2.21; Cl13 0.26 2.04 4.90; Cl14 1.92 -0.35 2.55; Al15 -3.37 5.41 1.36; H16 -3.65 4.85 2.83; H17 -2.58 6.96 1.80; H18 -1.82 4.73 0.53; Al(s) -0.53 0.67 0.01; Al(s) 1.79 -0.94 0.16; Ti(s) -2.66 4.80 -1.18; Ti(s) -4.89 6.38 -1.20; Al(s) -2.51 7.51 0.16; Al(s) -5.12 3.79 -0.01; Al(s) -0.25 5.69 -0.03"}}, "notes": ["TiCpCl3* is taken as it lands from the gas, with no full bond from its Ti to the slab. A form with one may be much lower, and may be the one in which it lands on another face.", "Whatever has over nine atoms other than H is in a wider cell than the rest. Each energy is taken against its own cell's clean slab.", "Past the top further bonds part, to give TiCpCl2* + AlH2Cl* + H*, so the path doesn't end at the equation's products, and any backward rate follows only from detailed balance."], "doubts": ["Some of these results are doubtful; see the notes after them."], "notes_on_the_results": {"doubts": ["TiCpCl3* has a moment, but r²SCAN+rVV10 would make the whole slab a magnet. So that method ran without spin, and its energy includes rev-vdW-DF2's change with spin, of -0.10 eV.", "TiCpCl3* has a moment in RPBE that differs from rev-vdW-DF2's by over 2 μB, so that energy may include the slab's own magnetism.", "AlH3Cl* is 0.11 eV higher in rev-vdW-DF2 in the lowest pose found with no bond past the usual limit.", "TiCpCl2* has a moment, but r²SCAN+rVV10 would make the whole slab a magnet. So that method ran without spin, and its energy includes rev-vdW-DF2's change with spin, of -0.02 eV.", "TiCpCl2* has a moment in RPBE that differs from rev-vdW-DF2's by over 2 μB, so that energy may include the slab's own magnetism.", "The top has a moment, but r²SCAN+rVV10 would make the whole slab a magnet. So that method ran without spin, and its energy includes rev-vdW-DF2's change with spin, of -0.11 eV.", "The top has a moment in RPBE that differs from rev-vdW-DF2's by over 2 μB, so that energy may include the slab's own magnetism."]}, "run_times": ["a search for a fragment's poses with the learned potential PET-MAD (126 atoms): 911 s on 16 vCPUs (AMD EPYC).", "a search for a step's saddles with the learned potential PET-MAD (130 atoms): 4,788 s on 16 vCPUs (AMD EPYC).", "rev-vdW-DF2 search for a saddle and its ends in our DFT code, with the learned potential PET-MAD choosing the steps (130 atoms): 37,600 s on 16 vCPUs (Intel Xeon).", "rev-vdW-DF2 relaxation of a slab in our DFT code (112 atoms): 58 s on 16 vCPUs (AMD EPYC).", "rev-vdW-DF2 single point on a slab in our DFT code, with a search for lower electronic states, 4 runs (112 to 130 atoms): 32 to 489 s each on 16 vCPUs (AMD EPYC, Intel Xeon).", "r²SCAN+rVV10 single point on a slab in our DFT code, with a search for lower electronic states, 2 runs (112 to 130 atoms): 96 to 463 s each on 16 vCPUs (AMD EPYC, Intel Xeon).", "optB88-vdW single point on a slab in our DFT code, with a search for lower electronic states, 2 runs (112 to 130 atoms): 53 to 532 s each on 16 vCPUs (AMD EPYC).", "RPBE single point on a slab in our DFT code, with a search for lower electronic states, 2 runs (112 to 130 atoms): 35 to 850 s each on 16 vCPUs (AMD EPYC).", "searches for saddles and their ends with a learned potential, and not DFT (130 atoms): 34 s on one shared H100.", "rev-vdW-DF2 relaxation of a held top in our DFT code, with the learned potential PET-MAD choosing the steps (130 atoms): 266 s on 16 vCPUs (Intel Xeon).", "rev-vdW-DF2 force constants of an adsorbate by finite differences in our DFT code, 3 runs (130 atoms): 1,374 to 5,664 s each on 16 vCPUs (AMD EPYC, Intel Xeon)."]}